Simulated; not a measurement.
{"material": "amorphous Ge₇Se₉₃", "family": "selector and phase-change alloys", "design": {"base": "Se", "second": "Ge", "second_percent": 7, "third": null, "third_percent": 0, "fourth": null, "fourth_percent": 0}, "nominal_atomic_percent": {"Ge": 7.0, "Se": 93.0}, "method": "One cell of this glass, which learned potentials quenched from the melt and DFT then relaxed. One cell's values scatter about the glass's. The melts were cooled under a load, which was chosen to bring six trial glasses near their measured densities. So fast a quench leaves more disorder than a real glass has, and the composition may really crystallise or unmix. VASP then calculated the cells in r²SCAN+rVV10 at one k-point, without spin. A cell counts as relaxed if no force is over 0.15 eV/Å. A learned potential proposes how the ions follow a strain or a field, and directions in which it slides are pinned. That can leave one cell's modulus a fifth too high. The moduli are Voigt's averages, an upper bound. Neighbours are counted within 0.4 Å of the sum of their covalent radii but not across four-membered rings, and their means are over the atoms. The mean bond length averages each kind of bond's median. The formation energy is from the elements' crystals and molecules, whose runs had their own cutoff and k-meshes, with no correction. The electrons' responses are plain r²SCAN's. The spectrum is of independent electrons on a finer mesh, with the empty bands raised by HSE06's shift. Tauc's line is fitted where α is 100,000 to 400,000 per cm. The index is at 1550 nm, from that spectrum alone. The index leaves out the defects' absorption, below the Tauc gap or under 0.25 eV in r²SCAN. A nearly gapless cell's index can be a fifth from the others'.", "check_against_measurements": {"summary": "Against measurements on chalcogenide films and glasses, this method's mean error, and its root-mean-square error in a change, were: density 3% low and 4% (32 cases, and 1 with no value); Young's modulus 14% low and 20% (32 cases); index 7% high and 11% (18 cases); dielectric constant κ 4% high and 24% (8 cases, and 2 with no value); Tauc gap 22% low and 29% (27 cases). Over amorphous materials of all sorts, they were 1% high and 2% for 50 bond lengths, and 1% high and 13% for 53 coordination numbers. Between like materials the Tauc gap did no better than predicting no change. There were too few cases to judge dielectric constant κ. No formation energy or thermal conductivity was compared.", "properties": {"density": {"bar": "met", "least_change_taken_as_resolved": "10%"}, "Young's modulus": {"bar": "missed, with an error in a change of 20%, against a bar of 13% and 44% for predicting no change", "least_change_taken_as_resolved": "22%"}, "refractive index": {"bar": "missed, with an error in a change of 11%, against a bar of 3.5% and 22% for predicting no change", "least_change_taken_as_resolved": "13%"}, "mean bond length": {"bar": "missed, with an error in a change of 2.7% among films, against a bar of 2% and 22% for predicting no change", "least_change_taken_as_resolved": "4%"}, "mean coordination number": {"bar": "missed, with an error in a change of 13% (15% among films), against a bar of 10% and 69% for predicting no change", "least_change_taken_as_resolved": "17%"}}, "failed": {"Tauc gap, between like materials": "an error in a change of 29%, against a bar of 9% and 24% for predicting no change"}}, "atoms_in_the_cell": {"Ge": 7, "Se": 93}, "density_g_per_cm3": 4.189, "youngs_modulus_gpa": 12.203, "mean_coordination": 2.14, "mean_bond_length_angstrom": 2.363, "formation_energy_ev_per_atom": 0.029, "bulk_modulus_gpa": 10.536, "shear_modulus_gpa": 4.669, "failures": [], "structure_from_the_learned_potential": {"cubic_cell_side_angstrom": 14.552, "positions_angstrom": {"Ge": [[11.766, 13.518, 8.325], [12.841, 5.057, 5.613], [12.582, 8.096, 4.107], [4.074, 1.251, 5.625], [2.025, 10.894, 8.533], [3.94, 13.126, 6.903], [9.124, 12.709, 9.64]], "Se": [[12.253, 0.999, 13.218], [7.931, 7.028, 9.387], [1.045, 0.652, 14.145], [3.432, 11.551, 5.207], [8.011, 12.94, 0.414], [4.181, 1.79, 13.847], [0.455, 4.503, 2.293], [4.19, 11.8, 8.843], [7.26, 4.93, 0.496], [7.991, 3.175, 5.98], [13.613, 5.995, 12.103], [5.848, 14.32, 6.241], [12.661, 11.98, 6.774], [13.526, 13.481, 5.16], [10.717, 1.784, 9.595], [10.839, 8.29, 9.218], [4.992, 6.474, 4.305], [5.641, 3.494, 10.494], [11.855, 11.217, 2.696], [3.826, 0.998, 3.25], [13.536, 14.272, 0.264], [3.616, 10.737, 12.454], [10.836, 10.17, 0.866], [13.071, 8.722, 8.833], [9.131, 9.036, 4.823], [2.628, 4.452, 5.646], [11.898, 0.559, 4.801], [9.574, 4.609, 0.022], [7.937, 10.701, 9.076], [0.881, 0.761, 11.778], [7.053, 0.465, 1.046], [6.135, 14.391, 10.256], [2.207, 4.706, 9.468], [8.788, 11.285, 5.381], [7.452, 6.905, 1.734], [13.993, 11.133, 13.691], [2.189, 13.68, 10.783], [13.757, 9.921, 3.133], [9.111, 4.062, 11.214], [1.558, 0.71, 2.852], [10.348, 14.421, 3.11], [14.324, 6.849, 5.118], [7.29, 6.155, 3.937], [7.54, 7.632, 12.965], [1.404, 10.917, 6.201], [12.156, 5.249, 7.928], [11.379, 12.239, 10.279], [10.281, 2.809, 1.301], [5.784, 11.534, 12.246], [7.068, 11.226, 6.965], [2.922, 7.57, 7.525], [13.966, 3.014, 5.377], [10.792, 8.152, 11.602], [6.585, 7.256, 7.544], [14.099, 3.685, 0.323], [10.286, 3.082, 6.038], [6.547, 1.656, 13.644], [3.766, 4.067, 13.679], [3.318, 3.037, 10.645], [2.439, 12.152, 0.917], [2.781, 9.964, 1.66], [11.377, 6.857, 2.579], [12.779, 1.091, 8.649], [2.344, 0.311, 6.97], [11.157, 8.682, 5.951], [5.553, 7.66, 11.731], [4.588, 3.438, 6.381], [7.48, 2.157, 3.91], [13.931, 6.455, 8.779], [8.278, 14.493, 4.184], [11.663, 11.421, 13.608], [4.534, 6.208, 8.45], [2.041, 6.097, 1.606], [12.679, 5.443, 14.183], [0.116, 9.624, 11.997], [4.713, 8.795, 4.654], [6.367, 11.384, 0.046], [6.4, 1.81, 9.038], [0.758, 7.496, 12.743], [9.51, 14.07, 7.721], [8.975, 9.438, 12.326], [8.713, 4.787, 9.022], [11.372, 3.448, 11.208], [0.516, 12.294, 9.748], [4.056, 8.569, 13.312], [8.15, 13.987, 11.389], [4.986, 9.756, 2.541], [10.194, 1.063, 14.253], [1.003, 12.964, 2.65], [10.852, 5.01, 4.275], [2.056, 8.72, 9.443], [1.027, 3.687, 7.204], [4.041, 4.933, 1.339]]}}, "structure_relaxed_by_dft": {"cubic_cell_side_angstrom": 14.602, "positions_angstrom": {"Ge": [[11.955, 13.267, 8.318], [13.405, 5.033, 5.813], [12.387, 8.007, 4.409], [4.213, 1.322, 5.446], [2.079, 11.033, 8.577], [3.984, 13.233, 6.782], [9.216, 12.732, 9.59]], "Se": [[12.295, 1.064, 13.306], [7.978, 6.941, 9.716], [1.048, 0.688, 14.039], [3.616, 11.445, 5.278], [8.021, 13.209, 0.389], [4.182, 1.838, 13.911], [0.395, 4.701, 2.2], [4.165, 12.111, 8.878], [7.029, 5.095, 0.417], [8.408, 3.314, 5.995], [13.502, 6.131, 12.168], [5.937, 14.375, 6.121], [12.771, 11.645, 6.799], [13.592, 13.157, 5.136], [11.134, 1.759, 9.077], [10.914, 8.167, 9.61], [4.932, 6.365, 4.505], [5.648, 3.491, 10.349], [11.607, 11.26, 2.836], [3.98, 1.312, 3.073], [13.609, 14.489, 0.346], [3.604, 10.932, 12.523], [10.561, 10.387, 0.93], [13.043, 8.848, 8.972], [8.905, 8.831, 5.03], [2.665, 4.406, 5.963], [12.11, 0.309, 4.822], [9.303, 4.803, 14.372], [7.992, 10.735, 9.09], [0.652, 0.877, 11.711], [7.175, 0.752, 0.957], [6.176, 14.428, 10.342], [2.096, 4.635, 9.737], [8.71, 11.146, 5.362], [7.366, 6.929, 1.865], [13.855, 11.306, 13.892], [2.038, 13.985, 10.591], [13.396, 9.774, 3.191], [9.24, 3.524, 10.951], [1.711, 0.821, 2.7], [10.556, 14.553, 3.046], [14.445, 7.058, 5.133], [7.222, 5.977, 3.975], [7.503, 7.986, 13.222], [1.52, 10.963, 6.221], [12.472, 5.316, 8.003], [11.426, 12.191, 10.358], [10.173, 3.12, 1.128], [5.781, 11.686, 12.45], [7.045, 11.266, 7.013], [2.969, 7.69, 7.674], [14.067, 2.91, 5.288], [10.806, 8.213, 11.982], [6.703, 7.338, 7.851], [13.99, 3.767, 0.312], [10.686, 3.165, 6.008], [6.545, 1.795, 13.566], [3.717, 4.099, 13.77], [3.378, 2.987, 10.798], [2.368, 12.092, 0.868], [2.293, 9.88, 1.598], [11.089, 6.582, 2.956], [13.177, 0.719, 8.471], [2.361, 0.336, 6.581], [10.89, 8.404, 6.232], [5.586, 7.808, 11.843], [4.759, 3.46, 6.35], [7.719, 2.166, 4.004], [14.12, 6.711, 8.872], [8.466, 14.557, 4.13], [11.537, 11.675, 13.8], [4.611, 6.345, 8.587], [2.049, 6.208, 1.477], [12.457, 5.379, 14.144], [14.566, 9.806, 12.2], [4.765, 8.692, 4.356], [6.296, 11.701, 0.215], [6.178, 1.676, 8.925], [0.536, 7.644, 12.935], [9.746, 13.869, 7.56], [8.999, 9.657, 12.479], [8.642, 4.703, 9.042], [11.574, 3.315, 10.888], [0.48, 12.32, 9.794], [3.933, 8.657, 13.244], [8.319, 14.146, 11.28], [4.504, 9.101, 2.021], [10.205, 1.215, 14.311], [1.354, 13.129, 2.823], [11.794, 4.558, 3.996], [2.122, 8.874, 9.559], [1.293, 3.656, 7.726], [4.027, 4.969, 1.389]]}}, "run_times": ["melt and quench on a learned NEP in LAMMPS, and an anneal on PET-MAD-S 1.6, 6 runs (100 atoms): 936 to 1,429 s each on 4 vCPUs (AMD EPYC).", "r²SCAN+rVV10 relaxation in VASP, 6 runs (100 atoms): 506 to 984 s each on 16 vCPUs (AMD EPYC, Intel Xeon).", "r²SCAN response to a field in VASP, 4 runs (100 atoms): 1,114 to 1,847 s each on 16 vCPUs (AMD EPYC, Intel Xeon).", "r²SCAN+rVV10 force constants in VASP, 4 runs (100 atoms): 603 to 764 s each on 16 vCPUs (AMD EPYC).", "r²SCAN+rVV10 elastic constants in VASP, 6 runs (100 atoms): 727 to 1,320 s each on 16 vCPUs (AMD EPYC, Intel Xeon).", "HSE06 levels in VASP, 4 runs (100 atoms): 178 to 355 s each on 16 vCPUs (AMD EPYC).", "r²SCAN optical spectrum in VASP, 4 runs (100 atoms): 421 to 808 s each on 16 vCPUs (AMD EPYC)."]}